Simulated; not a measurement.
{"fragment": "CH3C(CH)N", "formula": "C3H4N", "face": "CoSi₂(111)", "about": "Part of a network of reactions for the thermal atomic layer deposition of CoSi2 on itself. The slab was cut from the crystal at rev-vdW-DF2's lattice (a = 5.349 Å), and is 10.7 Å thick, with its lowest 50% of atoms held and Si outermost. In rev-vdW-DF2 it had the lowest surface energy of 18 endings of 9 low-index faces that aren't polar, each in its smallest cell, at chemical potentials midway between those of the film's equilibria with its two neighbouring solids. In rev-vdW-DF2's tests of this slab with Cl, CO and an adatom, a finer k-mesh than the energies' moved an energy of adsorption by up to 0.02 eV (1.6%), a wider cell (where the site was the same) by 0.01 eV (1.2%), and more held layers by 0.09 eV (7.5%), where the percentages are of those energies' mean size.", "method": "Plane-wave PAW DFT. rev-vdW-DF2 made the structures and vibrations, from starts that learned potentials proposed, and r²SCAN+rVV10, optB88-vdW and RPBE are single points on those structures. optB88-vdW is close kin to rev-vdW-DF2, so their agreement shows little, and RPBE has no dispersion, so it binds large fragments too weakly. A star marks what is adsorbed. Each fragment is alone in its cell on a clean face, where a film that grows is crowded and rough. Energies are electronic, with no zero-point energy unless they say so. The slab is Co36Si72, with its lowest 54 atoms held, in a cell of 1.12 nm² by 27.5 Å, with a dipole correction. Its k-mesh is 2×2 shifted for structures and 3×3 shifted for energies, which are extrapolated from a Gaussian smearing of 0.2 eV. Each energy had a search for lower electronic states. rev-vdW-DF2's also tested for a magnet, and the other methods have spin only where it found one. Free molecules and solids were relaxed in rev-vdW-DF2 too, in cells and meshes of their own, and each method has one cutoff for them and the slab. Atoms count as bonded within 1.22 times the sum of their covalent radii plus 0.1 Å, and hollows of different stacking aren't told apart. Wavenumbers are with the slab held still, so by the reduced mass the stretch of a bond to one of its atoms is too low, by up to about half where that atom is much the lighter.", "search": "The learned potential PET-MAD relaxed 112 starts, which were made by docking it at random sites. It then tried 64 changes to the lowest. Another learned potential relaxed 144 more starts. DFT relaxed 3 of the proposed structures.", "known_errors": ["Against 9 binding energies of H, O and small molecules on Ru, Rh and Ir, derived from measurements, the mean absolute error was 0.33 eV (29% of the mean size) in rev-vdW-DF2, 0.49 (43%) in r²SCAN+rVV10, 0.33 (29%) in optB88-vdW and 0.29 (25%) in RPBE. In rev-vdW-DF2, all of them were too strong. RPBE's error is mostly that of NH₃ and two alkanes, which it binds too weakly or not at all. In rev-vdW-DF2, 7 differences between them of over 0.2 eV (0.61 on average) were 25% off, and 100% had the right sign. So rev-vdW-DF2 missed our pass mark (0.2 eV and 25%, with differences under 50% off and 85% right in sign). Trends between faces are barely tested. No measured case had a halogen, a precursor or a large ligand, or was on Mo or a compound.", "A random 75 early fragments were searched again, about three times as hard and from another seed. In rev-vdW-DF2 that found a state over 0.1 eV lower (3% of a mean formation energy) in 6 of them, by at most 0.8 eV. The larger ones among them had had about 50 to 65 starts on PET-MAD, where later ones have 112."], "first_starts_that_became_something_else_on_PET-MAD": {"cyclo[C(CH3)CHN]*": 12}, "formation_energy_eV": {"reaction": "3 CH4(g) + NH3(g) → CH3C(CH)N* + 5.5 H2(g)", "rev-vdW-DF2": 2.74, "r²SCAN+rVV10": 3.02, "optB88-vdW": 2.7, "RPBE": 4.02, "range": "1.32 eV, 42% of their mean size (0.32 eV without RPBE)", "signs": "agree"}, "in_rev-vdW-DF2": {"bonded": "C to 1 Co and 1 Si; N to 1 Co and 1 Si", "bonds_to_the_slab_Å": {"C1–Si(s)": [1.84], "C1–Co(s)": [2.35], "N8–Si(s)": [1.76], "N8–Co(s)": [1.97]}, "own_bonds_Å": {"C1–H2": 1.09, "C1–C3": 1.42, "C3–C4": 1.5, "C4–H5": 1.1, "C4–H6": 1.1, "C4–H7": 1.11, "C3–N8": 1.34}, "bader_charge_e": -1.67, "bader_charges_e": {"C1": -0.83, "H2": 0.05, "C3": 0.53, "C4": 0.01, "H5": 0.02, "H6": 0.03, "H7": 0.03, "N8": -1.51}, "work_function_eV": {"clean": 5.15, "with_it": 4.59}, "d_band_centre_of_the_bonded_atoms_when_clean_eV": -1.26, "largest_move_of_a_slab_atom_Å": 0.22, "wavenumbers_cm-1": "86 107 167 210 288 323 462 572 587 700 764 928 984 1002 1109 1297 1337 1369 1415 1433 2896 2993 3046 3082", "poses_and_their_eV_above_it_on_the_structures_mesh": [["C to 1 Co and 1 Si; N to 1 Co and 1 Si", 0.0], ["C to 1 Co and 1 Si; N to 1 Si", 0.47], ["C to 1 Co and 1 Si; N to 1 Co and 1 Si", 0.47]], "structure_Å": "C1 0.00 0.00 1.46; H2 0.10 0.81 2.20; C3 0.44 -1.31 1.82; C4 1.37 -1.55 2.97; H5 1.46 -0.66 3.62; H6 1.04 -2.41 3.57; H7 2.37 -1.79 2.57; N8 0.06 -2.36 1.09; Co(s) 0.93 0.86 -0.51; Si(s) -1.16 -0.07 0.04; Co(s) -0.96 -2.25 -0.59; Si(s) 1.02 -3.45 0.10"}, "run_times": ["a search for a fragment's poses with the learned potential PET-MAD (116 atoms): 908 s on 16 vCPUs (AMD EPYC).", "relaxations with a learned potential, and not DFT (116 atoms): 23 s on one shared H100.", "rev-vdW-DF2 relaxation of a slab, 4 runs (108 to 116 atoms): 32 to 186 s each on 16 vCPUs (AMD EPYC).", "rev-vdW-DF2 single point on a slab, with a search for lower electronic states, 3 runs (108 to 116 atoms): 19 to 255 s each on 16 vCPUs (AMD EPYC).", "r²SCAN+rVV10 single point on a slab, with a search for lower electronic states, 2 runs (108 to 116 atoms): 115 to 267 s each on 16 vCPUs (AMD EPYC).", "optB88-vdW single point on a slab, with a search for lower electronic states, 2 runs (108 to 116 atoms): 45 to 84 s each on 16 vCPUs (AMD EPYC).", "RPBE single point on a slab, with a search for lower electronic states, 2 runs (108 to 116 atoms): 34 to 73 s each on 16 vCPUs (AMD EPYC).", "rev-vdW-DF2 force constants of an adsorbate by finite differences in the DFT code, 2 runs (116 atoms): 553 to 614 s each on 16 vCPUs (AMD EPYC)."]}